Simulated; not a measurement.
{"material": "amorphous Y₀.₈B₀.₂O₁.₅ on 4H-SiC", "family": "amorphous insulators on GaN and silicon carbide", "design": {"channel": "4H-SiC", "host": "Y", "guest": "B", "share": 0.2, "nitrogen": 0}, "what": "one periodic stack of amorphous Y₀.₈B₀.₂O₁.₅ and 4H-SiC(0001), with two interfaces", "formula": "Y32B8C120H24O72Si120", "method": "Quenched from the melt with the learned potential PET-MAD, and partly relaxed in r²SCAN with the channel's inner planes held. The barriers use this stack's line-up, HSE06 edges for the channel, and dielectric-dependent PBE0 edges for the vibrating glass. The channel is two mirrored halves, whose backs are capped with hydrogen and face each other across a gap.", "check_against_measurements": {"summary": "Barriers for holes were compared with 18 photoemission values from three groups, mostly of simple oxides on GaN. A change of insulator within one group's values was 0.63 eV off, against 1.03 eV for predicting no change, but among the metal oxides alone it was hardly better than predicting no change. Barriers for electrons failed the same check (1.6 eV off, no better than no change), and oxynitrides, the interface's own dipole and the other properties are unchecked.", "properties": {"barrier for holes": {"bar": "missed, with an error in a change of 0.63 eV, where 0.5 was allowed and predicting no change gives 1.03", "least_change_taken_as_resolved": "0.65 eV"}}, "failed": {"barrier for electrons": "an error in a change of 1.63 eV, against a bar of 0.50 and 1.60 for predicting no change"}}, "known_limit": "Against 12 measured cases on GaN and SiC, ten of this method's conduction edges were within about 0.8 eV, as often high as low. MgO's was about 3 eV too low, and that of an oxide of Al and Ti 1.5 eV too high. So a change in the barrier for electrons between insulators was no better than predicting none.", "caveats": ["By our own rule, a cell is partly crystallised if its cations' strongest Bragg peak is over half a perfect crystal's. Glassy ones have 0.15 to 0.4 of it, and some lie between.", "The hybrid's gaps of these glasses can miss those of real films by about 2 eV either way. Silica's is 9.9 eV against a measured 8.9 (Afanas'ev and Stesmans, 2000), and MgO's barriers on GaN are 2.3 eV for holes and 0.1 for electrons, against a measured 1.2 and 2.8 (Supardan and colleagues, 2019)."], "quench_ps": 13.8, "partly_crystallised": false, "strongest_bragg_peak_of_the_cations": 0.308, "barriers_ev": {"electrons": 0.444, "holes": 2.517}, "r2scan_gap_at_one_k_point_ev": 2.705, "largest_force_left_ev_angstrom": 0.163, "structure_from_learned_potential": {"lattice_angstrom": [[9.228, 5.328, 0.0], [-9.228, 5.328, 0.0], [0.0, 0.0, 45.542]], "sites_fractional": [["Si", 0.0016, 0.5026, 0.6001], ["Si", 0.1671, 0.8355, 0.6018], ["Si", 0.9995, 0.0017, 0.6023], ["Si", 0.171, 0.3351, 0.6039], ["Si", 0.3359, 0.6684, 0.6027], ["Si", 0.3451, 0.1746, 0.6014], ["Si", 0.5082, 0.5028, 0.6025], ["Si", 0.6654, 0.8375, 0.6022], ["Si", 0.4939, 0.9975, 0.6012], ["Si", 0.6772, 0.3386, 0.5999], ["Si", 0.8335, 0.6684, 0.6022], ["Si", 0.835, 0.168, 0.6026], ["C", 0.1693, 0.669, 0.5884], ["C", 0.332, 0.0021, 0.5872], ["C", 0.1706, 0.1688, 0.5893], ["C", 0.337, 0.5008, 0.5894], ["C", 0.499, 0.8338, 0.5877], ["C", 0.5093, 0.3386, 0.5875], ["C", 0.6685, 0.6713, 0.5881], ["C", 0.8347, 0.0027, 0.5883], ["C", 0.6673, 0.1658, 0.5884], ["C", 0.8379, 0.5051, 0.5864], ["C", 0.0005, 0.8356, 0.5885], ["C", 0.0031, 0.3343, 0.5888], ["Si", 0.1673, 0.6673, 0.5466], ["Si", 0.3327, 0.0002, 0.5463], ["Si", 0.1671, 0.167, 0.5471], ["Si", 0.3339, 0.5001, 0.5472], ["Si", 0.4996, 0.8329, 0.5465], ["Si", 0.5016, 0.3344, 0.5462], ["Si", 0.6667, 0.6675, 0.5468], ["Si", 0.8335, 0.0004, 0.5467], ["Si", 0.6667, 0.1661, 0.5466], ["Si", 0.8339, 0.5012, 0.5458], ["Si", 0.9999, 0.8339, 0.5468], ["Si", 0.0007, 0.333, 0.5469], ["C", 0.1667, 0.5, 0.5327], ["C", 0.3333, 0.8333, 0.5327], ["C", 0.1667, 1.0, 0.5327], ["C", 0.3333, 0.3333, 0.5327], ["C", 0.5, 0.6667, 0.5327], ["C", 0.5, 0.1667, 0.5327], ["C", 0.6667, 0.5, 0.5327], ["C", 0.8333, 0.8333, 0.5327], ["C", 0.6667, 1.0, 0.5327], ["C", 0.8333, 0.3333, 0.5327], ["C", 0.0, 0.6667, 0.5327], ["C", 0.0, 0.1667, 0.5327], ["Si", 0.1667, 0.5, 0.4912], ["Si", 0.3333, 0.8333, 0.4912], ["Si", 0.1667, 1.0, 0.4912], ["Si", 0.3333, 0.3333, 0.4912], ["Si", 0.5, 0.6667, 0.4912], ["Si", 0.5, 0.1667, 0.4912], ["Si", 0.6667, 0.5, 0.4912], ["Si", 0.8333, 0.8333, 0.4912], ["Si", 0.6667, 1.0, 0.4912], ["Si", 0.8333, 0.3333, 0.4912], ["Si", 0.0, 0.6667, 0.4912], ["Si", 0.0, 0.1667, 0.4912], ["C", 0.1667, 0.6667, 0.4773], ["C", 0.3333, 0.0, 0.4773], ["C", 0.1667, 0.1667, 0.4773], ["C", 0.3333, 0.5, 0.4773], ["C", 0.5, 0.8333, 0.4773], ["C", 0.5, 0.3333, 0.4773], ["C", 0.6667, 0.6667, 0.4773], ["C", 0.8333, 0.0, 0.4773], ["C", 0.6667, 0.1667, 0.4773], ["C", 0.8333, 0.5, 0.4773], ["C", 0.0, 0.8333, 0.4773], ["C", 0.0, 0.3333, 0.4773], ["Si", 0.1667, 0.6667, 0.4359], ["Si", 0.3333, 0.0, 0.4359], ["Si", 0.1667, 0.1667, 0.4359], ["Si", 0.3333, 0.5, 0.4359], ["Si", 0.5, 0.8333, 0.4359], ["Si", 0.5, 0.3333, 0.4359], ["Si", 0.6667, 0.6667, 0.4359], ["Si", 0.8333, 0.0, 0.4359], ["Si", 0.6667, 0.1667, 0.4359], ["Si", 0.8333, 0.5, 0.4359], ["Si", 0.0, 0.8333, 0.4359], ["Si", 0.0, 0.3333, 0.4359], ["C", 1.0, 0.5, 0.4222], ["C", 0.1667, 0.8333, 0.4222], ["C", 0.0, 0.0, 0.4222], ["C", 0.1667, 0.3333, 0.4222], ["C", 0.3333, 0.6667, 0.4222], ["C", 0.3333, 0.1667, 0.4222], ["C", 0.5, 0.5, 0.4222], ["C", 0.6667, 0.8333, 0.4222], ["C", 0.5, 1.0, 0.4222], ["C", 0.6667, 0.3333, 0.4222], ["C", 0.8333, 0.6667, 0.4222], ["C", 0.8333, 0.1667, 0.4222], ["Si", 1.0, 0.5, 0.3806], ["Si", 0.1667, 0.8333, 0.3806], ["Si", 0.0, 0.0, 0.3806], ["Si", 0.1667, 0.3333, 0.3806], ["Si", 0.3333, 0.6667, 0.3806], ["Si", 0.3333, 0.1667, 0.3806], ["Si", 0.5, 0.5, 0.3806], ["Si", 0.6667, 0.8333, 0.3806], ["Si", 0.5, 1.0, 0.3806], ["Si", 0.6667, 0.3333, 0.3806], ["Si", 0.8333, 0.6667, 0.3806], ["Si", 0.8333, 0.1667, 0.3806], ["C", 0.1667, 0.6667, 0.3667], ["C", 0.3333, 0.0, 0.3667], ["C", 0.1667, 0.1667, 0.3667], ["C", 0.3333, 0.5, 0.3667], ["C", 0.5, 0.8333, 0.3667], ["C", 0.5, 0.3333, 0.3667], ["C", 0.6667, 0.6667, 0.3667], ["C", 0.8333, 0.0, 0.3667], ["C", 0.6667, 0.1667, 0.3667], ["C", 0.8333, 0.5, 0.3667], ["C", 0.0, 0.8333, 0.3667], ["C", 0.0, 0.3333, 0.3667], ["H", 0.1667, 0.6667, 0.3432], ["H", 0.3333, 0.0, 0.3432], ["H", 0.1667, 0.1667, 0.3432], ["H", 0.3333, 0.5, 0.3432], ["H", 0.5, 0.8333, 0.3432], ["H", 0.5, 0.3333, 0.3432], ["H", 0.6667, 0.6667, 0.3432], ["H", 0.8333, 0.0, 0.3432], ["H", 0.6667, 0.1667, 0.3432], ["H", 0.8333, 0.5, 0.3432], ["H", 0.0, 0.8333, 0.3432], ["H", 0.0, 0.3333, 0.3432], ["Si", 0.9956, 0.4972, 0.9995], ["Si", 0.1712, 0.8371, 0.999], ["Si", 0.998, 0.0011, 0.9982], ["Si", 0.1638, 0.3389, 0.9999], ["Si", 0.3264, 0.6683, 0.0001], ["Si", 0.3346, 0.1612, 0.001], ["Si", 0.4942, 0.4984, 0.9987], ["Si", 0.6591, 0.8303, 0.999], ["Si", 0.497, 0.9993, 0.0026], ["Si", 0.6656, 0.3329, 0.9992], ["Si", 0.8358, 0.6679, 0.9974], ["Si", 0.8291, 0.1625, 0.9991], ["C", 0.1613, 0.6673, 0.0137], ["C", 0.3314, 0.998, 0.0156], ["C", 0.167, 0.1678, 0.0121], ["C", 0.3319, 0.5029, 0.0137], ["C", 0.4966, 0.8323, 0.0142], ["C", 0.498, 0.3326, 0.0129], ["C", 0.6654, 0.6652, 0.012], ["C", 0.8304, 0.9963, 0.0128], ["C", 0.6653, 0.1669, 0.0139], ["C", 0.8302, 0.5002, 0.0131], ["C", 0.0017, 0.8355, 0.0117], ["C", 0.9948, 0.3305, 0.0137], ["Si", 0.1655, 0.6669, 0.0551], ["Si", 0.3325, 0.9992, 0.0562], ["Si", 0.1665, 0.1667, 0.0547], ["Si", 0.3333, 0.5007, 0.0551], ["Si", 0.4996, 0.8329, 0.0555], ["Si", 0.4999, 0.3336, 0.0549], ["Si", 0.6667, 0.6663, 0.0543], ["Si", 0.833, 0.9992, 0.0547], ["Si", 0.6671, 0.1673, 0.0553], ["Si", 0.8327, 0.5002, 0.0547], ["Si", 0.0002, 0.8335, 0.0544], ["Si", 0.9989, 0.3328, 0.055], ["C", 0.1667, 0.5, 0.069], ["C", 0.3333, 0.8333, 0.069], ["C", 0.1667, 1.0, 0.069], ["C", 0.3333, 0.3333, 0.069], ["C", 0.5, 0.6667, 0.069], ["C", 0.5, 0.1667, 0.069], ["C", 0.6667, 0.5, 0.069], ["C", 0.8333, 0.8333, 0.069], ["C", 0.6667, 1.0, 0.069], ["C", 0.8333, 0.3333, 0.069], ["C", 0.0, 0.6667, 0.069], ["C", 0.0, 0.1667, 0.069], ["Si", 0.1667, 0.5, 0.1106], ["Si", 0.3333, 0.8333, 0.1106], ["Si", 0.1667, 1.0, 0.1106], ["Si", 0.3333, 0.3333, 0.1106], ["Si", 0.5, 0.6667, 0.1106], ["Si", 0.5, 0.1667, 0.1106], ["Si", 0.6667, 0.5, 0.1106], ["Si", 0.8333, 0.8333, 0.1106], ["Si", 0.6667, 1.0, 0.1106], ["Si", 0.8333, 0.3333, 0.1106], ["Si", 0.0, 0.6667, 0.1106], ["Si", 0.0, 0.1667, 0.1106], ["C", 0.1667, 0.6667, 0.1244], ["C", 0.3333, 0.0, 0.1244], ["C", 0.1667, 0.1667, 0.1244], ["C", 0.3333, 0.5, 0.1244], ["C", 0.5, 0.8333, 0.1244], ["C", 0.5, 0.3333, 0.1244], ["C", 0.6667, 0.6667, 0.1244], ["C", 0.8333, 0.0, 0.1244], ["C", 0.6667, 0.1667, 0.1244], ["C", 0.8333, 0.5, 0.1244], ["C", 0.0, 0.8333, 0.1244], ["C", 0.0, 0.3333, 0.1244], ["Si", 0.1667, 0.6667, 0.1659], ["Si", 0.3333, 0.0, 0.1659], ["Si", 0.1667, 0.1667, 0.1659], ["Si", 0.3333, 0.5, 0.1659], ["Si", 0.5, 0.8333, 0.1659], ["Si", 0.5, 0.3333, 0.1659], ["Si", 0.6667, 0.6667, 0.1659], ["Si", 0.8333, 0.0, 0.1659], ["Si", 0.6667, 0.1667, 0.1659], ["Si", 0.8333, 0.5, 0.1659], ["Si", 0.0, 0.8333, 0.1659], ["Si", 0.0, 0.3333, 0.1659], ["C", 1.0, 0.5, 0.1796], ["C", 0.1667, 0.8333, 0.1796], ["C", 0.0, 0.0, 0.1796], ["C", 0.1667, 0.3333, 0.1796], ["C", 0.3333, 0.6667, 0.1796], ["C", 0.3333, 0.1667, 0.1796], ["C", 0.5, 0.5, 0.1796], ["C", 0.6667, 0.8333, 0.1796], ["C", 0.5, 1.0, 0.1796], ["C", 0.6667, 0.3333, 0.1796], ["C", 0.8333, 0.6667, 0.1796], ["C", 0.8333, 0.1667, 0.1796], ["Si", 1.0, 0.5, 0.2211], ["Si", 0.1667, 0.8333, 0.2211], ["Si", 0.0, 0.0, 0.2211], ["Si", 0.1667, 0.3333, 0.2211], ["Si", 0.3333, 0.6667, 0.2211], ["Si", 0.3333, 0.1667, 0.2211], ["Si", 0.5, 0.5, 0.2211], ["Si", 0.6667, 0.8333, 0.2211], ["Si", 0.5, 1.0, 0.2211], ["Si", 0.6667, 0.3333, 0.2211], ["Si", 0.8333, 0.6667, 0.2211], ["Si", 0.8333, 0.1667, 0.2211], ["C", 0.1667, 0.6667, 0.235], ["C", 0.3333, 0.0, 0.235], ["C", 0.1667, 0.1667, 0.235], ["C", 0.3333, 0.5, 0.235], ["C", 0.5, 0.8333, 0.235], ["C", 0.5, 0.3333, 0.235], ["C", 0.6667, 0.6667, 0.235], ["C", 0.8333, 0.0, 0.235], ["C", 0.6667, 0.1667, 0.235], ["C", 0.8333, 0.5, 0.235], ["C", 0.0, 0.8333, 0.235], ["C", 0.0, 0.3333, 0.235], ["H", 0.1667, 0.6667, 0.2585], ["H", 0.3333, 0.0, 0.2585], ["H", 0.1667, 0.1667, 0.2585], ["H", 0.3333, 0.5, 0.2585], ["H", 0.5, 0.8333, 0.2585], ["H", 0.5, 0.3333, 0.2585], ["H", 0.6667, 0.6667, 0.2585], ["H", 0.8333, 0.0, 0.2585], ["H", 0.6667, 0.1667, 0.2585], ["H", 0.8333, 0.5, 0.2585], ["H", 0.0, 0.8333, 0.2585], ["H", 0.0, 0.3333, 0.2585], ["O", 0.9717, 0.8089, 0.6963], ["Y", 0.197, 0.2022, 0.9412], ["O", 0.1363, 0.7791, 0.8844], ["O", 0.9865, 0.5128, 0.7449], ["O", 0.9454, 0.1731, 0.828], ["Y", 0.722, 0.392, 0.8665], ["O", 0.2804, 0.3577, 0.7605], ["O", 0.2064, 0.8649, 0.9619], ["O", 0.6644, 0.8521, 0.6379], ["Y", 0.7892, 0.7633, 0.8003], ["O", 0.8196, 0.8812, 0.8751], ["O", 0.8456, 0.4277, 0.6799], ["Y", 0.253, 0.7527, 0.6742], ["O", 0.3319, 0.6657, 0.6387], ["B", 0.2937, 0.2383, 0.7684], ["O", 0.0076, 0.8712, 0.8249], ["O", 0.5834, 0.6602, 0.6953], ["B", 0.5449, 0.4931, 0.819], ["Y", 0.4334, 0.6429, 0.9333], ["O", 0.2344, 0.5674, 0.6971], ["O", 0.792, 0.9858, 0.6939], ["O", 0.4079, 0.3677, 0.6978], ["Y", 0.8062, 0.3182, 0.7235], ["O", 0.1843, 0.5482, 0.8022], ["Y", 0.3708, 0.5123, 0.6695], ["O", 0.3026, 0.4234, 0.9069], ["O", 0.5899, 0.1858, 0.6963], ["Y", 0.1856, 0.3497, 0.8125], ["O", 0.4095, 0.6632, 0.7542], ["Y", 0.8953, 0.6742, 0.7385], ["O", 0.8418, 0.5031, 0.9053], ["O", 0.6637, 0.5545, 0.8383], ["Y", 0.9175, 0.4526, 0.7926], ["O", 0.3921, 0.2135, 0.7543], ["Y", 0.601, 0.6949, 0.8687], ["O", 0.4854, 0.4926, 0.9624], ["O", 0.1641, 0.3483, 0.9646], ["Y", 0.39, 0.9442, 0.8767], ["O", 0.8823, 0.6308, 0.7849], ["O", 0.5372, 0.3636, 0.894], ["O", 0.1685, 0.8394, 0.6379], ["Y", 0.4255, 0.0547, 0.7279], ["O", 0.8344, 0.1695, 0.6391], ["B", 0.3472, 0.9973, 0.9522], ["O", 0.9916, 0.2525, 0.7787], ["Y", 0.2178, 0.97, 0.8095], ["O", 0.5047, 0.9915, 0.7739], ["Y", 0.9362, 0.0619, 0.7405], ["Y", 0.3323, 0.2738, 0.8733], ["Y", 0.668, 0.5037, 0.9335], ["O", 0.3012, 0.8261, 0.8289], ["O", 0.0007, 0.0117, 0.9615], ["O", 0.3352, 0.1304, 0.9643], ["Y", 0.1396, 0.6123, 0.8537], ["O", 0.0882, 0.0707, 0.7001], ["O", 0.1297, 0.1154, 0.8976], ["B", 0.8543, 0.4298, 0.6508], ["O", 0.6602, 0.3274, 0.9628], ["O", 0.1959, 0.4197, 0.8608], ["Y", 0.9978, 0.1873, 0.6724], ["O", 0.9959, 0.0039, 0.6391], ["O", 0.9926, 0.4972, 0.9643], ["O", 0.5196, 0.4966, 0.6381], ["O", 0.8479, 0.6719, 0.9612], ["O", 0.4769, 0.0032, 0.9664], ["Y", 0.044, 0.9162, 0.8714], ["Y", 0.1747, 0.4802, 0.7406], ["O", 0.6978, 0.4694, 0.7232], ["Y", 0.5948, 0.3832, 0.6765], ["O", 0.063, 0.9264, 0.7434], ["O", 0.1729, 0.3318, 0.6405], ["O", 0.9212, 0.4738, 0.8399], ["O", 0.8084, 0.1423, 0.9636], ["O", 0.3858, 0.0185, 0.9219], ["B", 0.0831, 0.9352, 0.7124], ["O", 0.4559, 0.7727, 0.8856], ["B", 0.2122, 0.4548, 0.8905], ["O", 0.2121, 0.1619, 0.7922], ["B", 0.9249, 0.1364, 0.7986], ["O", 0.7124, 0.2455, 0.7742], ["O", 0.4727, 0.9845, 0.6365], ["Y", 0.4223, 0.7637, 0.7985], ["O", 0.6466, 0.684, 0.9147], ["Y", 0.5873, 0.8183, 0.7268], ["O", 0.8606, 0.0003, 0.7878], ["O", 0.612, 0.8153, 0.8265], ["B", 0.6461, 0.1021, 0.7666], ["Y", 0.6549, 0.151, 0.9349], ["O", 0.7156, 0.3554, 0.6362], ["O", 0.8266, 0.6632, 0.6376], ["Y", 0.7873, 0.7926, 0.669], ["Y", 0.6324, 0.0273, 0.6675], ["O", 0.2284, 0.9407, 0.7023], ["O", 0.6383, 0.8237, 0.963], ["O", 0.7593, 0.0655, 0.9064], ["O", 0.7076, 0.0679, 0.7429], ["Y", 0.8079, 0.9205, 0.9302], ["O", 0.3152, 0.6774, 0.9648], ["O", 0.3699, 0.1896, 0.637], ["O", 0.456, 0.8863, 0.6993], ["O", 0.158, 0.5375, 0.901], ["Y", 0.1951, 0.032, 0.6613], ["Y", 0.5163, 0.4869, 0.7411], ["O", 0.7447, 0.7651, 0.75], ["O", 0.6181, 0.144, 0.865], ["O", 0.9845, 0.4966, 0.6364], ["O", 0.4097, 0.4022, 0.8307], ["Y", 0.0527, 0.6382, 0.9295], ["Y", 0.7576, 0.0445, 0.8593], ["O", 0.279, 0.0631, 0.8527], ["O", 0.9924, 0.274, 0.7158], ["O", 0.5648, 0.5407, 0.7909]]}, "structure_after_r2scan": {"lattice_angstrom": [[9.228, 5.328, 0.0], [-9.228, 5.328, 0.0], [0.0, 0.0, 45.542]], "sites_fractional": [["Si", 0.0006, 0.5001, 0.6004], ["Si", 0.1672, 0.8324, 0.6017], ["Si", 0.0, 0.9989, 0.6021], ["Si", 0.1697, 0.3323, 0.6039], ["Si", 0.3358, 0.6661, 0.6029], ["Si", 0.3442, 0.1727, 0.6018], ["Si", 0.5086, 0.5007, 0.6027], ["Si", 0.6655, 0.8346, 0.602], ["Si", 0.4944, 0.9969, 0.6011], ["Si", 0.6766, 0.3363, 0.5997], ["Si", 0.8344, 0.6659, 0.6019], ["Si", 0.8334, 0.1649, 0.6028], ["C", 0.169, 0.6661, 0.5886], ["C", 0.3319, 0.0008, 0.5875], ["C", 0.1703, 0.167, 0.5894], ["C", 0.3368, 0.4987, 0.5897], ["C", 0.4991, 0.8323, 0.5879], ["C", 0.5084, 0.3362, 0.5877], ["C", 0.6688, 0.669, 0.5882], ["C", 0.8348, 0.0005, 0.5884], ["C", 0.6672, 0.1644, 0.5883], ["C", 0.8376, 0.5026, 0.5864], ["C", 0.0012, 0.8335, 0.5883], ["C", 0.0021, 0.3322, 0.5892], ["Si", 0.1672, 0.6666, 0.5467], ["Si", 0.3326, 0.0, 0.5464], ["Si", 0.1672, 0.1665, 0.5471], ["Si", 0.334, 0.4997, 0.5473], ["Si", 0.4995, 0.8326, 0.5466], ["Si", 0.5015, 0.3339, 0.5463], ["Si", 0.6667, 0.6671, 0.5468], ["Si", 0.8336, 0.0, 0.5468], ["Si", 0.6667, 0.1658, 0.5466], ["Si", 0.834, 0.5008, 0.5458], ["Si", 0.0001, 0.8335, 0.5467], ["Si", 0.0004, 0.3326, 0.547], ["C", 0.1667, 0.5, 0.5327], ["C", 0.3333, 0.8333, 0.5327], ["C", 0.1667, 1.0, 0.5327], ["C", 0.3333, 0.3333, 0.5327], ["C", 0.5, 0.6667, 0.5327], ["C", 0.5, 0.1667, 0.5327], ["C", 0.6667, 0.5, 0.5327], ["C", 0.8333, 0.8333, 0.5327], ["C", 0.6667, 1.0, 0.5327], ["C", 0.8333, 0.3333, 0.5327], ["C", 0.0, 0.6667, 0.5327], ["C", 0.0, 0.1667, 0.5327], ["Si", 0.1667, 0.5, 0.4912], ["Si", 0.3333, 0.8333, 0.4912], ["Si", 0.1667, 1.0, 0.4912], ["Si", 0.3333, 0.3333, 0.4912], ["Si", 0.5, 0.6667, 0.4912], ["Si", 0.5, 0.1667, 0.4912], ["Si", 0.6667, 0.5, 0.4912], ["Si", 0.8333, 0.8333, 0.4912], ["Si", 0.6667, 1.0, 0.4912], ["Si", 0.8333, 0.3333, 0.4912], ["Si", 0.0, 0.6667, 0.4912], ["Si", 0.0, 0.1667, 0.4912], ["C", 0.1667, 0.6667, 0.4773], ["C", 0.3333, 0.0, 0.4773], ["C", 0.1667, 0.1667, 0.4773], ["C", 0.3333, 0.5, 0.4773], ["C", 0.5, 0.8333, 0.4773], ["C", 0.5, 0.3333, 0.4773], ["C", 0.6667, 0.6667, 0.4773], ["C", 0.8333, 0.0, 0.4773], ["C", 0.6667, 0.1667, 0.4773], ["C", 0.8333, 0.5, 0.4773], ["C", 0.0, 0.8333, 0.4773], ["C", 0.0, 0.3333, 0.4773], ["Si", 0.1667, 0.6667, 0.4359], ["Si", 0.3333, 0.0, 0.4359], ["Si", 0.1667, 0.1667, 0.4359], ["Si", 0.3333, 0.5, 0.4359], ["Si", 0.5, 0.8333, 0.4359], ["Si", 0.5, 0.3333, 0.4359], ["Si", 0.6667, 0.6667, 0.4359], ["Si", 0.8333, 0.0, 0.4359], ["Si", 0.6667, 0.1667, 0.4359], ["Si", 0.8333, 0.5, 0.4359], ["Si", 0.0, 0.8333, 0.4359], ["Si", 0.0, 0.3333, 0.4359], ["C", 1.0, 0.5, 0.4222], ["C", 0.1667, 0.8333, 0.4222], ["C", 0.0, 0.0, 0.4222], ["C", 0.1667, 0.3333, 0.4222], ["C", 0.3333, 0.6667, 0.4222], ["C", 0.3333, 0.1667, 0.4222], ["C", 0.5, 0.5, 0.4222], ["C", 0.6667, 0.8333, 0.4222], ["C", 0.5, 1.0, 0.4222], ["C", 0.6667, 0.3333, 0.4222], ["C", 0.8333, 0.6667, 0.4222], ["C", 0.8333, 0.1667, 0.4222], ["Si", 1.0, 0.5, 0.3806], ["Si", 0.1667, 0.8333, 0.3806], ["Si", 0.0, 0.0, 0.3806], ["Si", 0.1667, 0.3333, 0.3806], ["Si", 0.3333, 0.6667, 0.3806], ["Si", 0.3333, 0.1667, 0.3806], ["Si", 0.5, 0.5, 0.3806], ["Si", 0.6667, 0.8333, 0.3806], ["Si", 0.5, 1.0, 0.3806], ["Si", 0.6667, 0.3333, 0.3806], ["Si", 0.8333, 0.6667, 0.3806], ["Si", 0.8333, 0.1667, 0.3806], ["C", 0.1667, 0.6667, 0.3667], ["C", 0.3333, 0.0, 0.3667], ["C", 0.1667, 0.1667, 0.3667], ["C", 0.3333, 0.5, 0.3667], ["C", 0.5, 0.8333, 0.3667], ["C", 0.5, 0.3333, 0.3667], ["C", 0.6667, 0.6667, 0.3667], ["C", 0.8333, 0.0, 0.3667], ["C", 0.6667, 0.1667, 0.3667], ["C", 0.8333, 0.5, 0.3667], ["C", 0.0, 0.8333, 0.3667], ["C", 0.0, 0.3333, 0.3667], ["H", 0.1667, 0.6667, 0.3432], ["H", 0.3333, 0.0, 0.3432], ["H", 0.1667, 0.1667, 0.3432], ["H", 0.3333, 0.5, 0.3432], ["H", 0.5, 0.8333, 0.3432], ["H", 0.5, 0.3333, 0.3432], ["H", 0.6667, 0.6667, 0.3432], ["H", 0.8333, 0.0, 0.3432], ["H", 0.6667, 0.1667, 0.3432], ["H", 0.8333, 0.5, 0.3432], ["H", 0.0, 0.8333, 0.3432], ["H", 0.0, 0.3333, 0.3432], ["Si", 0.9956, 0.4997, 0.9992], ["Si", 0.1698, 0.8369, 0.9995], ["Si", 0.9946, 0.999, 0.9988], ["Si", 0.1682, 0.3409, 0.9992], ["Si", 0.3264, 0.6706, 0.0], ["Si", 0.3334, 0.1608, 0.0006], ["Si", 0.4987, 0.4962, 0.0008], ["Si", 0.6567, 0.8286, 0.9998], ["Si", 0.497, 0.0002, 0.0026], ["Si", 0.6652, 0.33, 0.9992], ["Si", 0.8324, 0.6696, 0.998], ["Si", 0.8296, 0.1649, 0.9997], ["C", 0.1612, 0.6675, 0.0139], ["C", 0.3308, 0.9984, 0.0155], ["C", 0.1658, 0.1676, 0.0117], ["C", 0.3343, 0.5046, 0.0134], ["C", 0.4954, 0.8332, 0.0144], ["C", 0.4979, 0.3292, 0.0135], ["C", 0.6652, 0.6656, 0.0134], ["C", 0.8287, 0.9965, 0.0131], ["C", 0.6651, 0.1664, 0.0144], ["C", 0.8293, 0.5005, 0.0127], ["C", 0.0005, 0.835, 0.012], ["C", 0.9986, 0.3335, 0.013], ["Si", 0.1655, 0.6669, 0.0552], ["Si", 0.3325, 0.9994, 0.0561], ["Si", 0.1664, 0.1668, 0.0546], ["Si", 0.3335, 0.5012, 0.055], ["Si", 0.4993, 0.833, 0.0555], ["Si", 0.4998, 0.3322, 0.0552], ["Si", 0.6668, 0.6665, 0.0549], ["Si", 0.8324, 0.999, 0.0548], ["Si", 0.6667, 0.167, 0.0555], ["Si", 0.8323, 0.5001, 0.0545], ["Si", 0.0, 0.8332, 0.0545], ["Si", 0.9998, 0.3334, 0.0547], ["C", 0.1667, 0.5, 0.069], ["C", 0.3333, 0.8333, 0.069], ["C", 0.1667, 1.0, 0.069], ["C", 0.3333, 0.3333, 0.069], ["C", 0.5, 0.6667, 0.069], ["C", 0.5, 0.1667, 0.069], ["C", 0.6667, 0.5, 0.069], ["C", 0.8333, 0.8333, 0.069], ["C", 0.6667, 1.0, 0.069], ["C", 0.8333, 0.3333, 0.069], ["C", 0.0, 0.6667, 0.069], ["C", 0.0, 0.1667, 0.069], ["Si", 0.1667, 0.5, 0.1106], ["Si", 0.3333, 0.8333, 0.1106], ["Si", 0.1667, 1.0, 0.1106], ["Si", 0.3333, 0.3333, 0.1106], ["Si", 0.5, 0.6667, 0.1106], ["Si", 0.5, 0.1667, 0.1106], ["Si", 0.6667, 0.5, 0.1106], ["Si", 0.8333, 0.8333, 0.1106], ["Si", 0.6667, 1.0, 0.1106], ["Si", 0.8333, 0.3333, 0.1106], ["Si", 0.0, 0.6667, 0.1106], ["Si", 0.0, 0.1667, 0.1106], ["C", 0.1667, 0.6667, 0.1244], ["C", 0.3333, 0.0, 0.1244], ["C", 0.1667, 0.1667, 0.1244], ["C", 0.3333, 0.5, 0.1244], ["C", 0.5, 0.8333, 0.1244], ["C", 0.5, 0.3333, 0.1244], ["C", 0.6667, 0.6667, 0.1244], ["C", 0.8333, 0.0, 0.1244], ["C", 0.6667, 0.1667, 0.1244], ["C", 0.8333, 0.5, 0.1244], ["C", 0.0, 0.8333, 0.1244], ["C", 0.0, 0.3333, 0.1244], ["Si", 0.1667, 0.6667, 0.1659], ["Si", 0.3333, 0.0, 0.1659], ["Si", 0.1667, 0.1667, 0.1659], ["Si", 0.3333, 0.5, 0.1659], ["Si", 0.5, 0.8333, 0.1659], ["Si", 0.5, 0.3333, 0.1659], ["Si", 0.6667, 0.6667, 0.1659], ["Si", 0.8333, 0.0, 0.1659], ["Si", 0.6667, 0.1667, 0.1659], ["Si", 0.8333, 0.5, 0.1659], ["Si", 0.0, 0.8333, 0.1659], ["Si", 0.0, 0.3333, 0.1659], ["C", 1.0, 0.5, 0.1796], ["C", 0.1667, 0.8333, 0.1796], ["C", 0.0, 0.0, 0.1796], ["C", 0.1667, 0.3333, 0.1796], ["C", 0.3333, 0.6667, 0.1796], ["C", 0.3333, 0.1667, 0.1796], ["C", 0.5, 0.5, 0.1796], ["C", 0.6667, 0.8333, 0.1796], ["C", 0.5, 1.0, 0.1796], ["C", 0.6667, 0.3333, 0.1796], ["C", 0.8333, 0.6667, 0.1796], ["C", 0.8333, 0.1667, 0.1796], ["Si", 1.0, 0.5, 0.2211], ["Si", 0.1667, 0.8333, 0.2211], ["Si", 0.0, 0.0, 0.2211], ["Si", 0.1667, 0.3333, 0.2211], ["Si", 0.3333, 0.6667, 0.2211], ["Si", 0.3333, 0.1667, 0.2211], ["Si", 0.5, 0.5, 0.2211], ["Si", 0.6667, 0.8333, 0.2211], ["Si", 0.5, 1.0, 0.2211], ["Si", 0.6667, 0.3333, 0.2211], ["Si", 0.8333, 0.6667, 0.2211], ["Si", 0.8333, 0.1667, 0.2211], ["C", 0.1667, 0.6667, 0.235], ["C", 0.3333, 0.0, 0.235], ["C", 0.1667, 0.1667, 0.235], ["C", 0.3333, 0.5, 0.235], ["C", 0.5, 0.8333, 0.235], ["C", 0.5, 0.3333, 0.235], ["C", 0.6667, 0.6667, 0.235], ["C", 0.8333, 0.0, 0.235], ["C", 0.6667, 0.1667, 0.235], ["C", 0.8333, 0.5, 0.235], ["C", 0.0, 0.8333, 0.235], ["C", 0.0, 0.3333, 0.235], ["H", 0.1667, 0.6667, 0.2585], ["H", 0.3333, 0.0, 0.2585], ["H", 0.1667, 0.1667, 0.2585], ["H", 0.3333, 0.5, 0.2585], ["H", 0.5, 0.8333, 0.2585], ["H", 0.5, 0.3333, 0.2585], ["H", 0.6667, 0.6667, 0.2585], ["H", 0.8333, 0.0, 0.2585], ["H", 0.6667, 0.1667, 0.2585], ["H", 0.8333, 0.5, 0.2585], ["H", 0.0, 0.8333, 0.2585], ["H", 0.0, 0.3333, 0.2585], ["O", 0.9623, 0.7893, 0.6962], ["Y", 0.1752, 0.1785, 0.9401], ["O", 0.1461, 0.7763, 0.8833], ["O", 0.9799, 0.4895, 0.7444], ["O", 0.9312, 0.1422, 0.8288], ["Y", 0.7368, 0.3942, 0.8684], ["O", 0.2722, 0.3271, 0.7588], ["O", 0.2042, 0.8631, 0.9622], ["O", 0.6628, 0.8445, 0.6379], ["Y", 0.786, 0.7394, 0.7991], ["O", 0.8184, 0.8518, 0.8763], ["O", 0.8407, 0.4195, 0.6801], ["Y", 0.2367, 0.7297, 0.6739], ["O", 0.3316, 0.661, 0.6391], ["B", 0.2807, 0.2111, 0.7703], ["O", 0.0143, 0.8532, 0.8231], ["O", 0.5783, 0.6478, 0.6949], ["B", 0.5411, 0.4713, 0.8197], ["Y", 0.407, 0.5855, 0.9391], ["O", 0.2242, 0.548, 0.6969], ["O", 0.7884, 0.9688, 0.6941], ["O", 0.4005, 0.3532, 0.6979], ["Y", 0.7988, 0.2996, 0.7224], ["O", 0.18, 0.5328, 0.8015], ["Y", 0.3673, 0.5013, 0.6691], ["O", 0.2923, 0.3976, 0.9052], ["O", 0.5827, 0.1666, 0.6965], ["Y", 0.1729, 0.333, 0.8147], ["O", 0.4048, 0.6343, 0.7531], ["Y", 0.886, 0.6497, 0.7373], ["O", 0.8623, 0.5193, 0.9056], ["O", 0.6643, 0.5306, 0.8383], ["Y", 0.9079, 0.4299, 0.7917], ["O", 0.3581, 0.1531, 0.7584], ["Y", 0.5969, 0.6759, 0.8667], ["O", 0.4986, 0.4822, 0.9648], ["O", 0.1885, 0.3578, 0.9634], ["Y", 0.3969, 0.9478, 0.8754], ["O", 0.8822, 0.611, 0.7838], ["O", 0.5464, 0.3573, 0.8952], ["O", 0.1677, 0.8318, 0.638], ["Y", 0.4173, 0.0301, 0.7274], ["O", 0.8293, 0.1607, 0.6395], ["B", 0.3463, 0.9954, 0.9519], ["O", 0.9837, 0.2334, 0.7802], ["Y", 0.225, 0.962, 0.8066], ["O", 0.5012, 0.9634, 0.7717], ["Y", 0.9348, 0.0499, 0.7395], ["Y", 0.3443, 0.2603, 0.8737], ["Y", 0.6767, 0.4948, 0.9341], ["O", 0.3009, 0.8142, 0.8272], ["O", 0.9905, 0.0014, 0.9621], ["O", 0.3298, 0.1277, 0.9636], ["Y", 0.1384, 0.6098, 0.8514], ["O", 0.082, 0.0525, 0.7002], ["O", 0.1379, 0.0998, 0.8958], ["B", 0.8514, 0.4257, 0.6509], ["O", 0.6606, 0.3199, 0.9629], ["O", 0.1767, 0.4118, 0.8611], ["Y", 0.9939, 0.1728, 0.6711], ["O", 0.9979, 0.9985, 0.6392], ["O", 0.9937, 0.5076, 0.9639], ["O", 0.5216, 0.4943, 0.6385], ["O", 0.8329, 0.6822, 0.9616], ["O", 0.4761, 0.0044, 0.9664], ["Y", 0.0458, 0.9038, 0.869], ["Y", 0.1679, 0.4555, 0.7399], ["O", 0.6872, 0.4454, 0.7234], ["Y", 0.5827, 0.3615, 0.6761], ["O", 0.0487, 0.9045, 0.7433], ["O", 0.1689, 0.3261, 0.6405], ["O", 0.9226, 0.4593, 0.8391], ["O", 0.8131, 0.1559, 0.9647], ["O", 0.3791, 0.007, 0.9215], ["B", 0.0732, 0.9149, 0.7123], ["O", 0.529, 0.8405, 0.873], ["B", 0.2192, 0.4519, 0.8895], ["O", 0.2084, 0.1573, 0.7966], ["B", 0.9159, 0.1113, 0.7992], ["O", 0.7019, 0.2203, 0.7737], ["O", 0.4752, 0.9885, 0.6364], ["Y", 0.4148, 0.7372, 0.7969], ["O", 0.6113, 0.6532, 0.9142], ["Y", 0.5824, 0.8011, 0.7266], ["O", 0.8566, 0.9782, 0.7867], ["O", 0.5935, 0.7452, 0.8195], ["B", 0.642, 0.0788, 0.7653], ["Y", 0.6588, 0.1389, 0.9339], ["O", 0.7142, 0.3521, 0.6361], ["O", 0.8307, 0.6581, 0.6372], ["Y", 0.7811, 0.7767, 0.6684], ["Y", 0.625, 0.0059, 0.667], ["O", 0.2178, 0.9199, 0.7027], ["O", 0.6298, 0.811, 0.9642], ["O", 0.7786, 0.0466, 0.9115], ["O", 0.7093, 0.0504, 0.7421], ["Y", 0.7937, 0.8717, 0.9316], ["O", 0.3121, 0.6785, 0.9645], ["O", 0.3659, 0.1873, 0.6377], ["O", 0.446, 0.8645, 0.6991], ["O", 0.2059, 0.5635, 0.9014], ["Y", 0.1953, 0.0209, 0.6615], ["Y", 0.5128, 0.4759, 0.7419], ["O", 0.7225, 0.7227, 0.7502], ["O", 0.6385, 0.1528, 0.8754], ["O", 0.9831, 0.4942, 0.637], ["O", 0.4076, 0.4129, 0.8344], ["Y", 0.0879, 0.6508, 0.9296], ["Y", 0.7531, 0.0283, 0.866], ["O", 0.293, 0.0581, 0.8504], ["O", 0.9878, 0.2562, 0.7153], ["O", 0.5568, 0.483, 0.7904]]}, "definitions": "The barrier for holes is the channel's valence edge less the insulator's, and that for electrons is the insulator's conduction edge less the channel's. By our own rule, the glass's valence edge passes over one filled level for every 20 anions, which in oxides usually puts it 0.2 to 0.7 eV under the highest, and with nitrogen can put it further. Its conduction edge passes over up to as many empty levels that are spread over fewer than ten atoms.", "run_times": ["r²SCAN and HSE06 on the channel's crystal (8 atoms): 8 s on 16 vCPUs (Intel Xeon).", "melt, quench and vibrations of the glass with PET-MAD, 6 runs (100 atoms): 907 to 968 s each on 4 vCPUs (Intel Xeon).", "r²SCAN relaxation of the glass in the DFT code, 6 runs (100 atoms): 92 to 464 s each on 16 vCPUs (AMD EPYC, Intel Xeon).", "levels of the glass in the DFT code, once with HSE06 and twice with dielectric-dependent PBE0, 6 runs (100 atoms): 196 to 310 s each on 16 vCPUs (AMD EPYC, Intel Xeon).", "melt and quench of the insulator on the channel with PET-MAD, 10 runs (280 atoms): 703 to 1,833 s each on 16 vCPUs (AMD EPYC).", "r²SCAN relaxation of the stack in the DFT code, 10 runs (376 atoms): 178 to 495 s each on 16 vCPUs (AMD EPYC, Intel Xeon)."]}